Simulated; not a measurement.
{"material": "amorphous SiO₂/largely crystalline HfO₂ with an oxide layer of 75% Te and 25% Ga", "family": "dipole layers between amorphous silica and largely crystalline hafnia", "design": {"dopant": "Ga", "codopant": "Te", "share": 75}, "added_cations_1e14_per_cm2": {"Ga": 1.81, "Te": 5.44}, "method": "Learned potentials made this structure. NEP89 quenched the two films, and PET-MAD relaxed them, and then, with every mass set to 25 u, melted the middle of the stack at 5000 K, held it at 3200 K for 4.5 ps, cooled it to 1400 K in 9 ps and then to 100 K, and relaxed it. r²SCAN at 500 eV (PAW, Γ point, dipole correction) then relaxed it for up to 12 steps, towards 0.12 eV/Å. Atoms tagged 0 stayed where the potentials put them, and those tagged 2 moved as one body. The undoped stacks' and crystalline oxides' values were calculated beforehand in the DFT code, with the same PAW files. A threshold shift is the vacuum step of a blank, which is the same stack with a layer of HfO₂, less this stack's.", "check_against_measurements": "This method missed its check: for six elements, differences between mean shifts were 0.32 V off, where 0.25 was allowed and predicting no change gives 0.44. That supports a large change's direction, and not its size. The other quantities are unchecked. No measured shift was compared for Ga. No measured shift was compared for Te.", "limits": "There is no silicon channel, gate metal or fixed charge, and the layer was put at the interface by hand. The potentials have no explicit long-range electrostatics. PET-MAD's energies favour large dipoles more than r²SCAN's do, so it probably exaggerates differences between layers. The slab's free faces can set its gap. The melt's height is fixed by an assumed volume for each oxide, which the added thickness mostly repeats.", "note": "This is one small glass. Its step scatters from glass to glass by 0.6 to 1.2 V, depending on the layer, so only the mean of many is a prediction. A state's shares are as the DFT code divides it among the atoms, and another division would give other shares.", "zero_of_the_shifts": "The blank only adds HfO₂ to HfO₂, which should shift nothing, yet its vacuum step lies 0.26 ± 0.05 V from that of the stack with no layer, for an unknown cause. So the zero of these shifts is unsure by about that much, and those from the blank were mostly more negative than the measured ones.", "threshold_shift_of_all_cells_V": {"mean": -0.64, "standard_error": 0.068, "cells": 127, "mean_from_the_stack_with_no_layer": -0.374}, "r2SCAN": {"vacuum_step_hafnia_less_silica_eV": -1.112, "slab_gap_eV": 3.385, "highest_filled_state_shares": {"O": 0.71, "Si": 0.0, "Hf": 0.02, "Te": 0.26, "Ga": 0.0}, "lowest_empty_state_shares": {"O": 0.43, "Si": 0.0, "Hf": 0.03, "Te": 0.52, "Ga": 0.02}, "threshold_shift_V": -0.713, "largest_force_left_eV_per_angstrom": 0.068, "dopants": {"Ga": {"effective_coordination_number": 3.95, "oxygen_bond_angstrom": 1.845, "share_of_its_oxygens_on_Si": 0.38, "share_of_its_oxygens_on_Hf": 0.38}, "Te": {"effective_coordination_number": 3.18, "oxygen_bond_angstrom": 1.909, "share_of_its_oxygens_on_Si": 0.11, "share_of_its_oxygens_on_Hf": 0.56}}, "Si_O_Si_bridges": 45, "oxygens_on_one_Si": 6, "O_O_bonds": 0}, "structure_from_the_learned_potentials": {"cell_angstrom": [10.5, 10.5, 30.0], "elements": "O Si O O O O O O Si Si O O O Si O O O Si O O Si O O O Si Si O Si Si Si Si O O O O O O Si Si O Si O Si O O O O O Si Si O O O Si O O O Si O O Si O Si O O Si Si O O O O O Hf O O O Hf O O O O O O O O O Hf O Hf O O O O O O O Hf O O O O O Hf O Hf O O O Hf O Hf Hf Hf O O O Hf O Hf Hf O O O Hf Hf O Hf O Hf O O Hf O O O Hf O Hf Hf Hf O Hf O O Te O Te O O O Ga O O O O O Ga O O Te Te O O Te O O Te", "tags": "11000011000111110101000110110001100010001001010111000100100101010110100021211122221122221212212211122111121222221212111121122122212211111212211111111111111111111111111", "positions_angstrom": [[9.394, 3.318, 12.28], [0.758, 1.174, 9.524], [7.84, 9.416, 5.883], [8.157, 5.403, 7.673], [1.144, 0.239, 6.13], [3.814, 4.537, 5.871], [7.33, 8.89, 10.376], [7.018, 0.917, 9.78], [5.002, 1.686, 6.406], [2.759, 5.348, 6.833], [5.724, 2.92, 5.66], [5.574, 1.243, 12.482], [4.953, 10.027, 10.521], [5.018, 10.199, 12.165], [0.993, 4.487, 15.363], [5.206, 5.869, 12.917], [7.448, 3.324, 9.181], [10.29, 3.934, 11.07], [1.737, 1.59, 8.252], [3.594, 9.956, 12.884], [8.158, 5.497, 6.045], [0.932, 2.723, 5.932], [3.029, 6.828, 6.252], [7.239, 6.625, 11.627], [1.371, 6.382, 12.357], [9.995, 9.21, 8.936], [10.064, 8.695, 10.46], [4.025, 4.929, 13.474], [6.322, 9.556, 6.449], [4.019, 7.942, 6.868], [8.679, 4.283, 8.723], [5.281, 5.612, 10.229], [9.354, 4.803, 10.066], [1.177, 5.092, 6.732], [6.14, 9.698, 8.067], [0.122, 8.522, 5.887], [0.412, 9.528, 12.935], [4.744, 5.787, 8.73], [5.435, 4.437, 6.114], [9.903, 0.354, 8.985], [6.12, 5.488, 11.636], [5.652, 0.36, 5.789], [0.051, 3.935, 6.51], [6.521, 3.923, 11.948], [9.838, 3.474, 7.905], [5.079, 2.651, 10.334], [8.956, 8.503, 7.923], [1.365, 0.069, 10.647], [0.836, 9.17, 11.4], [6.249, 2.251, 9.274], [4.578, 7.365, 8.304], [5.369, 8.294, 6.036], [9.338, 4.465, 5.556], [7.292, 8.244, 11.891], [8.583, 6.984, 5.645], [2.973, 9.179, 6.777], [0.45, 2.58, 10.348], [1.333, 9.26, 6.734], [5.412, 1.902, 7.951], [4.124, 3.447, 12.798], [9.041, 8.372, 6.301], [6.03, 9.001, 12.612], [1.845, 1.586, 6.632], [7.548, 7.838, 18.041], [5.596, 4.886, 7.676], [5.337, 2.757, 11.933], [6.338, 9.948, 9.65], [3.397, 1.702, 6.223], [0.785, 5.112, 11.553], [3.217, 5.222, 8.416], [0.969, 8.95, 8.291], [6.674, 5.241, 5.416], [6.536, 7.765, 24.158], [1.17, 5.742, 20.039], [10.493, 6.026, 24.531], [6.845, 9.292, 20.474], [8.205, 9.552, 19.041], [9.312, 2.488, 20.94], [2.434, 9.523, 24.579], [5.239, 9.514, 24.528], [2.753, 4.267, 22.755], [0.034, 4.278, 22.568], [6.621, 5.918, 20.504], [5.346, 9.43, 17.707], [2.435, 6.017, 24.572], [8.009, 0.768, 22.767], [6.535, 0.766, 24.155], [7.681, 9.519, 24.584], [0.724, 9.689, 17.846], [0.04, 0.77, 22.571], [6.557, 2.63, 20.676], [10.485, 2.53, 24.522], [2.759, 0.768, 22.763], [2.301, 6.329, 17.258], [5.29, 7.76, 22.57], [8.012, 7.772, 22.774], [3.592, 9.459, 18.893], [9.192, 4.345, 18.705], [9.256, 7.801, 15.626], [5.282, 4.264, 22.562], [2.429, 2.522, 24.573], [4.327, 1.001, 18.823], [5.658, 0.92, 20.477], [6.972, 0.732, 18.788], [2.854, 2.43, 19.202], [0.042, 7.784, 22.579], [1.934, 2.744, 17.486], [8.006, 4.274, 22.762], [3.873, 6.017, 23.045], [7.676, 2.519, 24.573], [9.124, 6.022, 23.058], [1.285, 4.271, 24.151], [2.927, 6.177, 19.131], [5.288, 0.761, 22.567], [0.705, 1.818, 13.642], [5.238, 6.01, 24.523], [5.661, 7.583, 20.556], [4.066, 6.064, 20.97], [2.217, 6.127, 15.36], [0.176, 7.601, 20.42], [5.234, 2.518, 24.52], [4.891, 10.306, 15.257], [3.735, 4.275, 19.11], [1.291, 7.772, 24.161], [1.286, 0.771, 24.156], [1.952, 8.186, 19.528], [3.875, 9.518, 23.05], [7.681, 6.015, 24.582], [9.119, 2.523, 23.048], [9.378, 6.11, 20.958], [10.491, 9.53, 24.542], [3.87, 2.518, 23.044], [4.049, 2.403, 20.939], [0.581, 6.791, 13.748], [4.24, 9.585, 20.85], [10.226, 4.3, 20.428], [9.74, 0.458, 18.674], [6.531, 4.267, 24.15], [0.08, 0.995, 20.453], [9.128, 9.523, 23.062], [2.76, 7.77, 22.766], [5.48, 4.273, 20.398], [1.186, 2.786, 20.263], [2.589, 9.582, 17.111], [7.508, 7.429, 16.226], [2.687, 5.74, 13.034], [1.256, 2.654, 15.676], [7.883, 5.522, 16.393], [3.849, 4.978, 15.067], [3.018, 7.968, 14.851], [9.923, 8.244, 13.93], [1.669, 7.737, 11.498], [1.769, 0.355, 19.363], [8.501, 1.096, 14.11], [9.589, 9.534, 20.856], [6.276, 4.2, 18.4], [9.182, 0.733, 15.787], [7.72, 10.271, 16.539], [0.085, 10.108, 16.04], [3.099, 9.843, 14.83], [9.691, 1.401, 12.678], [9.975, 8.295, 18.646], [4.444, 7.555, 18.937], [5.949, 0.533, 16.997], [9.943, 2.378, 16.25], [8.482, 8.458, 12.901], [7.848, 3.916, 17.488]]}, "structure_after_r2SCAN": {"cell_angstrom": [10.5, 10.5, 30.0], "elements": "O Si O O O O O O Si Si O O O Si O O O Si O O Si O O O Si Si O Si Si Si Si O O O O O O Si Si O Si O Si O O O O O Si Si O O O Si O O O Si O O Si O Si O O Si Si O O O O O Hf O O O Hf O O O O O O O O O Hf O Hf O O O O O O O Hf O O O O O Hf O Hf O O O Hf O Hf Hf Hf O O O Hf O Hf Hf O O O Hf Hf O Hf O Hf O O Hf O O O Hf O Hf Hf Hf O Hf O O Te O Te O O O Ga O O O O O Ga O O Te Te O O Te O O Te", "tags": "11000011000111110101000110110001100010001001010111000100100101010110100021211122221122221212212211122111121222221212111121122122212211111212211111111111111111111111111", "positions_angstrom": [[9.487, 3.39, 12.286], [0.758, 1.185, 9.511], [7.84, 9.416, 5.883], [8.157, 5.403, 7.673], [1.144, 0.239, 6.13], [3.814, 4.537, 5.871], [7.385, 8.92, 10.348], [7.047, 0.932, 9.756], [5.002, 1.686, 6.406], [2.759, 5.348, 6.833], [5.724, 2.92, 5.66], [5.666, 1.268, 12.444], [4.991, 10.046, 10.5], [5.084, 10.23, 12.138], [0.996, 4.697, 15.244], [5.328, 5.878, 12.921], [7.448, 3.324, 9.181], [10.346, 3.977, 11.037], [1.737, 1.59, 8.252], [3.652, 10.033, 12.832], [8.158, 5.497, 6.045], [0.932, 2.723, 5.932], [3.029, 6.828, 6.252], [7.29, 6.645, 11.54], [1.467, 6.428, 12.255], [9.995, 9.21, 8.936], [10.096, 8.699, 10.456], [4.097, 4.986, 13.441], [6.322, 9.556, 6.449], [4.019, 7.942, 6.868], [8.679, 4.283, 8.723], [5.283, 5.608, 10.228], [9.367, 4.82, 10.053], [1.177, 5.092, 6.732], [6.14, 9.698, 8.067], [0.122, 8.522, 5.887], [0.483, 9.562, 12.87], [4.744, 5.787, 8.73], [5.435, 4.437, 6.114], [9.903, 0.354, 8.985], [6.183, 5.497, 11.602], [5.652, 0.36, 5.789], [0.051, 3.935, 6.51], [6.595, 3.932, 11.9], [9.838, 3.474, 7.905], [5.088, 2.666, 10.329], [8.956, 8.503, 7.923], [1.406, 0.093, 10.599], [0.898, 9.194, 11.344], [6.251, 2.253, 9.268], [4.578, 7.365, 8.304], [5.369, 8.294, 6.036], [9.338, 4.465, 5.556], [7.342, 8.257, 11.854], [8.583, 6.984, 5.645], [2.973, 9.179, 6.777], [0.462, 2.602, 10.32], [1.333, 9.26, 6.734], [5.412, 1.902, 7.951], [4.211, 3.484, 12.81], [9.041, 8.372, 6.301], [6.083, 9.017, 12.578], [1.845, 1.586, 6.632], [7.665, 8.085, 17.935], [5.596, 4.886, 7.676], [5.399, 2.782, 11.919], [6.372, 9.964, 9.637], [3.397, 1.702, 6.223], [0.875, 5.146, 11.468], [3.217, 5.222, 8.416], [0.969, 8.95, 8.291], [6.674, 5.241, 5.416], [6.657, 8.105, 24.008], [1.298, 6.082, 19.941], [10.613, 6.366, 24.382], [6.958, 9.629, 20.32], [8.297, 9.858, 18.865], [9.436, 2.827, 20.784], [2.555, 9.862, 24.429], [5.36, 9.854, 24.378], [2.874, 4.607, 22.605], [0.154, 4.618, 22.418], [6.736, 6.265, 20.382], [5.511, 9.736, 17.653], [2.556, 6.356, 24.423], [8.129, 1.108, 22.617], [6.655, 1.105, 24.005], [7.801, 9.859, 24.435], [0.853, 9.954, 17.775], [0.16, 1.109, 22.421], [6.671, 2.965, 20.564], [10.605, 2.87, 24.372], [2.879, 1.107, 22.614], [2.328, 6.552, 17.144], [5.41, 8.099, 22.42], [8.132, 8.112, 22.624], [3.715, 9.778, 18.764], [9.362, 4.694, 18.52], [9.397, 7.991, 15.569], [5.403, 4.604, 22.412], [2.549, 2.861, 24.424], [4.459, 1.33, 18.644], [5.784, 1.268, 20.333], [7.092, 1.101, 18.637], [2.978, 2.755, 19.058], [0.162, 8.123, 22.429], [2.031, 3.06, 17.342], [8.126, 4.613, 22.612], [3.994, 6.356, 22.895], [7.796, 2.858, 24.423], [9.244, 6.362, 22.908], [1.406, 4.611, 24.002], [3.032, 6.481, 18.993], [5.409, 1.101, 22.417], [0.774, 1.834, 13.577], [5.358, 6.35, 24.374], [5.769, 7.918, 20.405], [4.184, 6.393, 20.821], [2.274, 6.302, 15.257], [0.278, 7.922, 20.292], [5.354, 2.857, 24.371], [4.938, 10.486, 15.203], [3.861, 4.6, 18.95], [1.412, 8.112, 24.012], [1.406, 1.111, 24.006], [2.03, 8.529, 19.342], [3.995, 9.858, 22.9], [7.801, 6.355, 24.433], [9.239, 2.862, 22.898], [9.491, 6.435, 20.808], [10.611, 9.87, 24.392], [3.99, 2.858, 22.894], [4.164, 2.728, 20.782], [0.673, 6.854, 13.632], [4.351, 9.917, 20.71], [10.354, 4.633, 20.277], [9.86, 0.749, 18.536], [6.652, 4.606, 24.0], [0.192, 1.331, 20.304], [9.248, 9.862, 22.912], [2.88, 8.11, 22.617], [5.61, 4.616, 20.248], [1.308, 3.121, 20.108], [2.722, 9.876, 16.99], [7.623, 7.703, 16.122], [2.807, 5.818, 12.907], [1.335, 2.897, 15.577], [7.914, 5.801, 16.26], [3.861, 5.085, 15.023], [3.027, 8.159, 14.789], [10.013, 8.302, 13.848], [1.76, 7.78, 11.39], [1.896, 0.694, 19.231], [8.563, 1.219, 14.068], [9.699, 9.871, 20.718], [6.457, 4.523, 18.298], [9.312, 0.918, 15.726], [7.858, 10.476, 16.51], [0.224, 10.315, 15.961], [3.148, 10.035, 14.775], [9.75, 1.476, 12.638], [10.05, 8.597, 18.532], [4.527, 7.866, 18.794], [6.074, 0.812, 16.88], [10.046, 2.58, 16.154], [8.521, 8.44, 12.884], [7.993, 4.216, 17.357]]}, "run_times": ["melt and quench of 2 cells with the learned potential PET-MAD, 64 runs (167 atoms): 2,304 to 5,700 s each on 4 vCPUs (AMD EPYC, Intel Xeon).", "r²SCAN relaxation, 128 runs (167 atoms): 124 to 1,288 s each on 16 vCPUs (AMD EPYC, Intel Xeon).", "HSE06 single point, 3 runs (167 atoms): 437 to 602 s each on 16 vCPUs (AMD EPYC)."]}